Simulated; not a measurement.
{"formula": "Pd2HfGa", "space_group": "P6_3/mmc", "property": "orbital make-up of the electronic states", "method": {"name": "r²SCAN, with Löwdin's projections of the states", "program": "our DFT code", "known_error": "In our tests on 61 crystals, our DFT code and VASP agreed within 0.05 eV on a centre and 1 point on a share nine times in ten, but another choice of orbitals often changes a share by 10 to 60% of itself, and typically moves a centre by 0.1 eV, or by 0.3 for an early metal's d and 0.7 for a metal's p."}, "notes": ["Our DFT code projects the states on free atoms' orbitals, made orthogonal by Löwdin's method, and our own script averages over energy, so counts and shares are approximate.", "A shell's centre is the mean energy of the middle 80% of its filled states, over all its element's atoms, and its marks are the means around their 10% and 90% points. Its count includes its share of the bonds, so a formally empty shell has one too.", "Energies are from the Fermi level, and states are counted down to −12 eV, or −17 for Hf 5d, Ga 4s and Ga 4p. A shell may have gaps between its marks, so its centre is a mean and needn't be a level. Weight in a distant band can pull a mark far out, and the centre too.", "Densities of states are of both spins, and are converged to about 5%, except beside narrow peaks and in dips. Those at the Fermi level are averaged over about 0.1 eV, so beside a steep edge they take in its tail.", "The rest of the states lies in shells that aren't named, such as most elements' outer s, or in no orbital, as between the atoms. Most metals' empty p shells aren't projected on, so their neighbours' counts and shares take in part of that weight.", "These states are calculated without spin–orbit coupling, which would split Hf 5d."], "caution": "The crystal's structure or ground state is in some doubt; see the notes after the results.", "structure": {"cell": {"a": 4.273, "c": 8.505}, "sites": [["Pd", "4f", "1/3", "2/3", 0.5871], ["Hf", "2c", "1/3", "2/3", 0.25], ["Ga", "2a", 0, 0, 0]], "relaxed_in": "r²SCAN", "starting_structure": "a calculated one from the Alexandria database"}, "values": {"filled_shells": {"Pd 4d": {"electrons_per_atom": 9.2, "centre_eV": -3.84, "lower_mark_eV": -5.3, "upper_mark_eV": -2.3}, "Hf 5d": {"electrons_per_atom": 2.7, "centre_eV": -2.65, "lower_mark_eV": -6.0, "upper_mark_eV": -0.3}, "Ga 4s": {"electrons_per_atom": 1.2, "centre_eV": -6.93, "lower_mark_eV": -8.7, "upper_mark_eV": -1.9}, "Ga 4p": {"electrons_per_atom": 2.4, "centre_eV": -3.12, "lower_mark_eV": -5.9, "upper_mark_eV": -0.3}}, "states_at_the_fermi_level_per_eV_per_atom": 0.54, "mean_states_per_eV_per_atom_in_ranges_from_the_fermi_level": {"−1.5 to 0 eV": 0.49, "−0.3 to 0 eV": 0.6, "0 to 0.3 eV": 0.34, "0 to 1.5 eV": 0.43}, "shares_at_the_fermi_level_percent": {"Hf 5d": 41, "Ga 4p": 29, "Pd 4d": 15, "Ga 4s": 1, "the rest": 13}, "states_at_the_fermi_level_per_eV_per_atom_of_its_element": {"Pd 4d": 0.16, "Hf 5d": 0.89, "Ga 4s": 0.027, "Ga 4p": 0.63}}, "ground_state": {"method": "r²SCAN", "program": "our DFT code", "energy_above_hull_meV_per_atom": 15, "magnetic_order": "none"}, "notes_on_the_results": {"notes": ["Within 1.5 eV of the Fermi level the density of states, per eV and atom and averaged over about 0.1 eV, is highest (0.68) at +0.75 eV. It stays above half of that from +0.53 to +1.28 eV. Within 1.5 eV of the Fermi level it is lowest (0.21) at +0.35 eV.", "The remaining notes are on the crystal's structure and ground state.", "Learned potentials relaxed some other structures of this formula and put them higher, and DFT didn't calculate them, so one may still be lower."]}, "run_times": {"this_property": ["Our DFT code, r²SCAN single point with density of states (8 atoms, 400 k-points, 2,592-point k-mesh for the density of states): 44 s on 4 vCPUs (AMD EPYC)."]}}